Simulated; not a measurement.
{"formula": "FeTe2O5Br", "space_group": "P2_1/c", "property": "sound speeds, the Debye temperature, and rough estimates of the thermal conductivity", "method": {"name": "Christoffel's equation for sound, starting from the crystal as relaxed in MS2", "program": "VASP 6.6.1", "in_general": "The elastic constants, from strained cells in the ground state's own method, give the speeds and the Debye temperature. Cahill's model gives the conductivity of a glass, and Slack's formula a rough one for the crystal, with no scattering calculated and the anharmonicity guessed from Poisson's ratio. In our test on 51 measured crystals, with r²SCAN's elastic constants, Slack's was typically off by a factor of 2.6, either way. The ground state's own program gives the stresses. Our own scripts fit the elastic constants to them, and apply the published formulas."}, "values": {"longitudinal_sound_speed_of_a_polycrystal_in_km/s": null, "shear_sound_speed_of_a_polycrystal_in_km/s": null, "Debye_mean_of_the_sound_speeds_in_km/s": null, "highest_sound_speed_in_any_direction_in_km/s": null, "lowest_sound_speed_in_any_direction_in_km/s": null, "acoustic_impedance_of_a_polycrystal_in_MRayl": null, "Debye_temperature_from_the_elastic_constants_in_K": null, "least_lattice_thermal_conductivity_at_300_K_by_Cahill's_model_in_W/(m_K)": null, "lattice_thermal_conductivity_at_300_K_by_Slack's_formula_in_W/(m_K)": null}, "structure": {"cell": {"a": 13.5, "b": 6.61, "c": 14.309, "beta": 108.34}, "sites": [["Fe", "4e", 0.0619, 0.2048, 0.1461], ["Fe", "4e", 0.1168, 0.0027, 0.4757], ["Te", "4e", 0.1109, 0.6872, 0.2137], ["Te", "4e", 0.1948, 0.5177, 0.5226], ["Te", "4e", 0.2793, 0.214, 0.3622], ["Te", "4e", 0.3595, 0.0325, 0.6405], ["Br", "4e", 0.3843, 0.6382, 0.7774], ["Br", "4e", 0.4304, 0.7151, 0.0419], ["O", "4e", 0.0103, 0.2411, 0.2541], ["O", "4e", 0.0368, 0.5111, 0.1041], ["O", "4e", 0.0882, 0.7039, 0.4489], ["O", "4e", 0.0986, 0.5771, 0.6355], ["O", "4e", 0.1097, 0.2149, 0.0205], ["O", "4e", 0.1866, 0.0155, 0.3793], ["O", "4e", 0.2089, 0.2264, 0.7272], ["O", "4e", 0.2069, 0.0511, 0.8933], ["O", "4e", 0.226, 0.5916, 0.0938], ["O", "4e", 0.3299, 0.2358, 0.5453]], "relaxed_in": "MS2", "starting_structure": "a measured one from the Crystallography Open Database"}, "notes_on_the_results": {"notes": ["Sound, from the elastic constants by VASP's MS2: not settled, since a strained cell's calculation failed."]}, "run_times": {"this_calculation": ["The learned potential PET-OMat, finite-difference Hessian to precondition DFT's relaxation, 5 runs (72 atoms): 41 to 65 s each on 4 vCPUs (AMD EPYC), summing to 3.9 min.", "VASP, MS2 relaxation in a fixed cell for the elastic constants, 4 runs (72 atoms, 24 k-points, spin-polarised): from 3.8 h (5 steps) to 9.3 h (9 steps) on 32 vCPUs, summing to 23 h.", "VASP, MS2 relaxation in a fixed cell for the elastic constants, unfinished (72 atoms, 24 k-points, spin-polarised): 10 h on 32 vCPUs (AMD EPYC).", "Together these used 1055 vCPU-hours."]}}